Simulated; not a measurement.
{"material": "amorphous Ti₀.₇Si₀.₃O₁.₂₂N₀.₅₂ on Ge", "family": "amorphous insulators on silicon, germanium and other cubic channels", "design": {"channel": "Ge", "host": "Ti", "guest": "Si", "share": 0.3, "nitrogen": 0.3}, "what": "one cell of amorphous Ti₀.₇Si₀.₃O₁.₂₂N₀.₅₂", "formula": "Ti28N20O50Si12", "method": "Quenched from the melt with the learned potential PET-MAD, which also gave the vibrations, and relaxed with its cell in r²SCAN (our DFT code). The gap with vibrations is from one snapshot, so its difference from the gap at rest is noisy. A gap is at Γ. It passes over one filled level for every 20 anions, and up to as many empty ones that are spread over fewer than ten atoms. Our DFT code is version 0.2.0, and VASP is version 6.6.1, in our patched build r10. PET-MAD gives forces in two ways, as the gradient of its energy and by a quicker direct prediction, which needn't agree with it. This cell was quenched with the gradient, and the glasses in the method's own check against measurements with the direct forces. The optical permittivity is from r²SCAN in VASP.", "check_against_measurements": {"summary": "This method failed its check, against internal photoemission from one group on 12 channels and photoemission from seven groups on silicon. Between channels, a change in the insulator's conduction edge over the channel's valence edge was 0.68 eV off (root mean square), where 0.5 was allowed and predicting no change gives 0.70. A change of insulator was 0.69 eV off for electrons, against 0.64, and 0.87 for holes, against 0.92. Without silica, both were about twice as far off as predicting no change. Against internal photoemission, the conduction edges of insulators other than silica lay 0.5 eV too low on silicon, on average, and 0.5 eV too high on germanium. Barriers for holes were 0.7 eV too high on average, and Al₂O₃'s and HfO₂'s on silicon 0.9 to 2.3 eV too high. Nine of the alloy channels weren't compared, SiGe among them. The channel's gap, which the barrier for electrons subtracts, is unchecked, as are the density, the permittivity and the bonds.", "properties": {}}, "caveats": ["By our own rule, a cell is partly crystallised if its cations' strongest Bragg peak is over half a perfect crystal's. Glassy ones have 0.15 to 0.4 of it, and some lie between.", "The hybrid's gaps of these glasses can miss those of real films by about 2 eV either way. Silica's is 9.9 eV against a measured 8.9 (Afanas'ev and Stesmans, 2000)."], "quench_ps": 13.8, "partly_crystallised": false, "density_g_cm3": 3.239, "optical_permittivity_zz": 4.955, "gap_ev": {"r2scan": 2.498, "hse06": 3.501, "dielectric_dependent_pbe0": 3.847, "dielectric_dependent_pbe0_with_vibrations": 3.717}, "cations": {"Si": {"anions_around": 4.0, "median_bond_angstrom": 1.667}, "Ti": {"anions_around": 5.107, "median_bond_angstrom": 1.948}}, "largest_force_left_ev_angstrom": 0.035, "structure_from_learned_potential": {"lattice_angstrom": [[11.231, 0.0, 0.0], [0.0, 11.231, 0.0], [0.0, 0.0, 11.231]], "sites_fractional": [["O", 0.4541, 0.2589, 0.3361], ["Si", 0.8436, 0.1972, 0.6075], ["O", 0.121, 0.9072, 0.7724], ["N", 0.1142, 0.0225, 0.2384], ["Si", 0.7346, 0.4489, 0.6424], ["O", 0.2836, 0.4161, 0.7465], ["Si", 0.7077, 0.6025, 0.0591], ["N", 0.3761, 0.0507, 0.4781], ["O", 0.9442, 0.3709, 0.0533], ["Ti", 0.1899, 0.8857, 0.147], ["O", 0.1911, 0.4846, 0.2242], ["Ti", 0.2202, 0.8419, 0.6563], ["O", 0.6788, 0.0631, 0.8108], ["Ti", 0.2669, 0.5686, 0.8324], ["O", 0.2371, 0.6485, 0.4077], ["O", 0.1381, 0.6168, 0.9297], ["O", 0.3205, 0.9744, 0.7155], ["Ti", 0.1167, 0.6326, 0.2996], ["Si", 0.7559, 0.069, 0.9293], ["O", 0.7811, 0.5807, 0.6872], ["O", 0.7002, 0.1699, 0.6029], ["Si", 0.5408, 0.4751, 0.4836], ["Ti", 0.5526, 0.1707, 0.2363], ["O", 0.4806, 0.3567, 0.5509], ["Ti", 0.9686, 0.9849, 0.7894], ["O", 0.0576, 0.0838, 0.8926], ["N", 0.8496, 0.3474, 0.6532], ["N", 0.6806, 0.001, 0.0377], ["Si", 0.1414, 0.3069, 0.4404], ["Ti", 0.7823, 0.3171, 0.076], ["O", 0.7835, 0.7233, 0.3905], ["N", 0.588, 0.6353, 0.9768], ["Ti", 0.794, 0.8708, 0.0678], ["N", 0.6566, 0.8321, 0.1734], ["O", 0.2458, 0.4379, 0.9768], ["Ti", 0.6484, 0.7279, 0.2923], ["O", 0.9439, 0.7797, 0.588], ["Ti", 0.1964, 0.2819, 0.7312], ["N", 0.9147, 0.0914, 0.69], ["Ti", 0.9922, 0.2468, 0.9403], ["O", 0.8187, 0.6969, 0.0371], ["Ti", 0.8127, 0.2219, 0.3293], ["Ti", 0.3674, 0.217, 0.4755], ["N", 0.9013, 0.1527, 0.2171], ["O", 0.0166, 0.5313, 0.6775], ["O", 0.8539, 0.9558, 0.9141], ["N", 0.6202, 0.4152, 0.7415], ["Ti", 0.2229, 0.995, 0.3973], ["Ti", 0.0072, 0.6864, 0.9957], ["O", 0.7215, 0.4638, 0.0057], ["N", 0.2936, 0.8846, 0.2979], ["O", 0.3161, 0.2294, 0.6295], ["O", 0.2527, 0.9672, 0.0187], ["Ti", 0.3521, 0.7647, 0.3996], ["O", 0.1173, 0.2309, 0.0571], ["O", 0.6688, 0.1393, 0.3367], ["O", 0.4849, 0.4815, 0.3523], ["N", 0.2615, 0.683, 0.7109], ["O", 0.0132, 0.5844, 0.1322], ["O", 0.442, 0.5481, 0.7939], ["N", 0.6954, 0.4659, 0.4902], ["O", 0.4652, 0.3533, 0.921], ["O", 0.5508, 0.9915, 0.635], ["Ti", 0.8016, 0.5179, 0.3524], ["O", 0.8885, 0.2022, 0.4701], ["O", 0.0624, 0.8234, 0.0499], ["Ti", 0.9215, 0.6592, 0.6988], ["Ti", 0.9914, 0.4353, 0.2106], ["Ti", 0.4315, 0.6856, 0.677], ["N", 0.091, 0.3201, 0.5789], ["O", 0.0352, 0.7717, 0.328], ["O", 0.3496, 0.6661, 0.9626], ["O", 0.4757, 0.8547, 0.0205], ["O", 0.4901, 0.0285, 0.1812], ["O", 0.2024, 0.173, 0.4092], ["Si", 0.9579, 0.0208, 0.2562], ["Ti", 0.921, 0.8138, 0.43], ["Ti", 0.5711, 0.4752, 0.8892], ["Ti", 0.359, 0.4056, 0.2715], ["O", 0.2694, 0.3754, 0.4199], ["N", 0.3144, 0.2623, 0.1633], ["O", 0.4929, 0.7736, 0.8016], ["O", 0.9431, 0.7228, 0.8416], ["N", 0.823, 0.3843, 0.2514], ["N", 0.2678, 0.1871, 0.8669], ["O", 0.3971, 0.508, 0.1453], ["O", 0.1601, 0.8988, 0.5144], ["N", 0.8221, 0.2027, 0.9556], ["Ti", 0.1617, 0.1973, 0.2024], ["Si", 0.6114, 0.107, 0.6953], ["Si", 0.9943, 0.3874, 0.6745], ["Ti", 0.2184, 0.0292, 0.8723], ["N", 0.3868, 0.8204, 0.5646], ["O", 0.5079, 0.1959, 0.7379], ["O", 0.216, 0.7092, 0.172], ["O", 0.897, 0.9173, 0.174], ["N", 0.0441, 0.3274, 0.8073], ["O", 0.6988, 0.5888, 0.2086], ["Si", 0.5643, 0.9335, 0.1037], ["Si", 0.4796, 0.7332, 0.9411], ["N", 0.9668, 0.5357, 0.351], ["O", 0.072, 0.3108, 0.3086], ["Si", 0.4149, 0.9674, 0.5981], ["Ti", 0.4549, 0.3448, 0.7177], ["Ti", 0.3164, 0.2956, 0.9937], ["Ti", 0.2614, 0.5695, 0.0887], ["O", 0.6342, 0.2601, 0.1297], ["O", 0.497, 0.5907, 0.5601], ["O", 0.4988, 0.7334, 0.3428], ["O", 0.9213, 0.9705, 0.391]]}, "structure_after_r2scan": {"lattice_angstrom": [[11.398, -0.333, 0.304], [-0.333, 11.302, 0.084], [0.304, 0.084, 10.991]], "sites_fractional": [["O", 0.4696, 0.2515, 0.3266], ["Si", 0.8501, 0.1985, 0.6145], ["O", 0.1253, 0.9216, 0.7638], ["N", 0.1177, 0.0171, 0.2463], ["Si", 0.7389, 0.4376, 0.6513], ["O", 0.2893, 0.4192, 0.7457], ["Si", 0.7041, 0.6072, 0.044], ["N", 0.3821, 0.0514, 0.4788], ["O", 0.9451, 0.3695, 0.0459], ["Ti", 0.19, 0.8898, 0.1459], ["O", 0.1428, 0.5086, 0.2065], ["Ti", 0.2301, 0.8368, 0.6641], ["O", 0.6706, 0.0525, 0.8217], ["Ti", 0.2727, 0.5663, 0.8375], ["O", 0.2144, 0.6503, 0.4217], ["O", 0.1372, 0.6179, 0.9365], ["O", 0.3338, 0.9694, 0.72], ["Ti", 0.1028, 0.6385, 0.3125], ["Si", 0.7541, 0.07, 0.9337], ["O", 0.7816, 0.5675, 0.7078], ["O", 0.7088, 0.1672, 0.612], ["Si", 0.5531, 0.4673, 0.495], ["Ti", 0.5722, 0.1608, 0.2351], ["O", 0.4811, 0.3468, 0.5552], ["Ti", 0.9745, 0.9907, 0.7938], ["O", 0.0617, 0.0875, 0.8967], ["N", 0.8553, 0.3462, 0.661], ["N", 0.6853, 0.0051, 0.0573], ["Si", 0.1525, 0.3119, 0.4379], ["Ti", 0.7748, 0.3325, 0.0634], ["O", 0.754, 0.7012, 0.3819], ["N", 0.5819, 0.6345, 0.9739], ["Ti", 0.7906, 0.8729, 0.0735], ["N", 0.6485, 0.8222, 0.1822], ["O", 0.2537, 0.4518, 0.986], ["Ti", 0.619, 0.7, 0.2885], ["O", 0.9245, 0.763, 0.5672], ["Ti", 0.194, 0.2907, 0.7306], ["N", 0.9195, 0.0966, 0.6973], ["Ti", 0.9918, 0.243, 0.9433], ["O", 0.8073, 0.7142, 0.0178], ["Ti", 0.8387, 0.2223, 0.3243], ["Ti", 0.3725, 0.2121, 0.4761], ["N", 0.9421, 0.15, 0.22], ["O", 0.0174, 0.5379, 0.6726], ["O", 0.8497, 0.9616, 0.9171], ["N", 0.6109, 0.4021, 0.7409], ["Ti", 0.2251, 0.9953, 0.3954], ["Ti", 0.0092, 0.6947, 0.9834], ["O", 0.722, 0.4727, 0.9849], ["N", 0.2947, 0.8932, 0.292], ["O", 0.3105, 0.2242, 0.6308], ["O", 0.2591, 0.9768, 0.0147], ["Ti", 0.3322, 0.77, 0.4002], ["O", 0.1243, 0.2426, 0.0533], ["O", 0.6945, 0.1394, 0.3247], ["O", 0.5209, 0.4785, 0.3534], ["N", 0.2701, 0.6836, 0.7171], ["O", 0.9586, 0.5903, 0.1131], ["O", 0.4423, 0.5593, 0.8001], ["N", 0.7042, 0.4577, 0.5003], ["O", 0.4529, 0.354, 0.9176], ["O", 0.5612, 0.9837, 0.624], ["Ti", 0.7901, 0.5156, 0.3481], ["O", 0.8968, 0.2055, 0.4727], ["O", 0.0683, 0.8277, 0.0471], ["Ti", 0.9187, 0.6558, 0.6943], ["Ti", 0.9816, 0.4535, 0.1907], ["Ti", 0.4422, 0.6884, 0.6731], ["N", 0.1005, 0.3319, 0.5795], ["O", 0.0284, 0.7788, 0.3206], ["O", 0.3498, 0.676, 0.9669], ["O", 0.4851, 0.8552, 0.0212], ["O", 0.4944, 0.0186, 0.1992], ["O", 0.2072, 0.177, 0.4141], ["Si", 0.9635, 0.0102, 0.2631], ["Ti", 0.8957, 0.7966, 0.412], ["Ti", 0.5601, 0.4786, 0.8825], ["Ti", 0.3906, 0.3955, 0.2749], ["O", 0.2843, 0.3835, 0.4079], ["N", 0.3022, 0.2699, 0.1735], ["O", 0.5045, 0.779, 0.7948], ["O", 0.9569, 0.7362, 0.8267], ["N", 0.8175, 0.3764, 0.2422], ["N", 0.2725, 0.1955, 0.8615], ["O", 0.3836, 0.5232, 0.1722], ["O", 0.1793, 0.8839, 0.513], ["N", 0.8215, 0.2055, 0.9557], ["Ti", 0.1392, 0.1995, 0.2105], ["Si", 0.6149, 0.0934, 0.6999], ["Si", 0.9989, 0.3933, 0.6752], ["Ti", 0.2251, 0.0358, 0.8669], ["N", 0.3926, 0.8181, 0.5613], ["O", 0.504, 0.1698, 0.739], ["O", 0.2101, 0.7174, 0.1786], ["O", 0.8971, 0.9125, 0.178], ["N", 0.0458, 0.3342, 0.8096], ["O", 0.6921, 0.5811, 0.193], ["Si", 0.5653, 0.9268, 0.1165], ["Si", 0.4853, 0.7362, 0.9386], ["N", 0.9485, 0.5443, 0.353], ["O", 0.0754, 0.3192, 0.317], ["Si", 0.4248, 0.9638, 0.5943], ["Ti", 0.4498, 0.3133, 0.7332], ["Ti", 0.2939, 0.2996, 0.0049], ["Ti", 0.2629, 0.5831, 0.0973], ["O", 0.6288, 0.2608, 0.113], ["O", 0.5122, 0.5872, 0.5634], ["O", 0.466, 0.7192, 0.3325], ["O", 0.9087, 0.9585, 0.3974]]}, "run_times": ["r²SCAN and HSE06 on the channel's crystal in our DFT code (8 atoms): 44 s on 16 vCPUs (Intel Xeon).", "melt and quench of the insulator on the channel with PET-MAD, 10 runs (239 atoms): 668 to 1,342 s each on 16 vCPUs (AMD EPYC, Intel Xeon).", "r²SCAN relaxation of the stack in our DFT code, 10 runs (239 atoms): 258 to 755 s each on 16 vCPUs (AMD EPYC, Intel Xeon).", "melt, quench and vibrations of the glass with PET-MAD, on its energy's gradient, 6 runs (110 atoms): 3,798 to 5,255 s each on 4 vCPUs (AMD EPYC, Intel Xeon).", "r²SCAN relaxation of the glass in our DFT code, 6 runs (110 atoms): 140 to 404 s each on 16 vCPUs (AMD EPYC, Intel Xeon).", "levels of the glass in our DFT code, once with HSE06 and twice with dielectric-dependent PBE0, 6 runs (110 atoms): 355 to 1,153 s each on 16 vCPUs (AMD EPYC, Intel Xeon)."]}